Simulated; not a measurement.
{"defect": "As in place of Ga (an antisite)", "place": "9.3 Å into the In₀.₅Ga₀.₅As from interface 2, the lower cation-terminated (001) face of In₀.₅Ga₀.₅As under Al₂O₃", "stack": "Al₂O₃ on cation-terminated In₀.₅Ga₀.₅As(001)", "series": ["As on the Ga site of In₀.₅Ga₀.₅As in a stack of Al₂O₃ on cation-terminated In₀.₅Ga₀.₅As(001), by its depth at interface 1, the upper cation-terminated (001) face of In₀.₅Ga₀.₅As under Al₂O₃"], "model": "The clean cell has 262 atoms and is 11.8 × 11.7 Å in the plane. It repeats 19 Å of In₀.₅Ga₀.₅As and 13 Å of amorphous Al₂O₃, with no vacuum. The cell is a periodic stack of 19 Å of In₀.₅Ga₀.₅As(001), at its own r²SCAN lattice in the plane, and 13 Å of amorphous Al₂O₃, of about 3.2 g/cm³. The alloy is ordered, with In and Ga in alternate planes that are normal to the interface. The channel's two faces have 19 In–O, 14 Ga–O and 2 Ga–H bonds. The film has just enough oxygen to close every shell. The learned potentials NEP89 and PET-MAD melted the film and cooled it over about 140 ps, with restraints that kept the faces' chosen bonds, the layers and a small dipole, and kept it from crystallising. It was chosen from several such quenches for a clean gap and a weak field in the channel, in r²SCAN. r²SCAN made and undid 12 defects in it, to let it settle, and relaxed its atoms and its period. A real interface has many local structures, and this is only one model. The disorder of so small a cell leaves a built-in field of about 0.5 V/nm in the film, in HSE06, which shifts its levels with depth.", "method": "Plane-wave PAW DFT in our DFT code, with waves that fade out about a cutoff of 510 eV and end at 561, the one k-point (¼, ¼, ¼) and 0.01 eV of Gaussian smearing. The meta-GGA r²SCAN and the screened hybrid HSE06 each relaxed all the atoms, at a fixed lattice. The learned potential PET-MAD, which knows no charge, relaxed 46 starts near this site and proposed 16 forms. Rough neutral single points, and then the relaxed states' orbitals, suggested which charges could be stable with the Fermi level between about -0.3 and 1.1 eV on HSE06's scale below. No charge past ±4 was tried, nor past ±2 in a cell that differs from the clean one only by an O atom or an added H. r²SCAN relaxed the likeliest forms, and some that were built by rule, with the charge +2, +1, 0, −1 or −2. In each charge that it held, it also relaxed any new form among the lowest two that another learned potential found from those forms and 32 or more distortions. That search had two rounds, whose starts and forms are counted together, repeats included. The second had more and other distortions, and handed up to twice as many forms to r²SCAN. HSE06 relaxed the lowest of them and further starts, with the charge +2, +1, 0, −1 or −2. Each charge's lowest state was then solved again, in every functional, with a free spin and a search for lower electronic states. A charge counts only if it stays at the defect. Its periodic images are removed by this study's own solution of Komsa and Pasquarello's model, with a Gaussian charge and a fitted dipole between layers of calculated permittivity, lined up at the far atoms. As a check, HSE06 relaxed each state again in a cell of twice the area, without that search. A layer's band edges are calculated apart, in the same functional on a k-mesh, and lined up by the potential at its inner atoms. They are the bulk material's, and lack a thin layer's confinement, though a monolayer's are those of the lone sheet. A crystal's have r²SCAN's shift from spin–orbit coupling, which nothing else has, and a glass's lie in the tails of its bands. No energy has vibrations or temperature.", "known_errors": "Against 10 measured levels of dangling bonds at Si and SiC under SiO₂, HSE06 was 0.58 eV off on average (28% of the gap). That failed our check, as it did no better between like cases than predicting no change. On Si its +1/0 levels were on average 0.31 eV too low (28%), and its 0/−1 levels 0.13 eV too high (12%). On SiC those of a C adatom over a second-layer C, which may not be the measured centre, were 2.01 eV too high (62%). Against 46 measured levels of main-group defects in bulk crystals, placed in the middle of such stacks' channels, HSE06 gave a value for 43, and was 0.13 eV off on average (7% of the gap). That missed our marks, but beat predicting no change between like cases. Against 24 measured levels of transition metals placed likewise, HSE06 was 0.18 eV off on average (13% of the gap). That passed our check. Against 9 measured levels in insulators, which are less surely assigned, HSE06 gave a value for 7, and was 0.54 eV off on average (8% of the insulator's calculated gap), mostly too low. That missed our marks, but beat predicting no change between like cases. Against 36 measured valence offsets at insulators, HSE06 was 0.73 eV off on average (36% of their size), mostly too low. That missed our marks, but beat predicting no change between like cases. HSE06's isotropic hyperfine couplings were a median of 22% from 9 measured ones. That missed our marks, but beat predicting no change between like cases. This stack's HSE06 barrier for holes from In₀.₅Ga₀.₅As into amorphous Al₂O₃, as a mean over its interfaces, is 0.50 eV (19%) under one laboratory's measurement. This stack's HSE06 barrier for electrons from the valence edge of In₀.₅Ga₀.₅As into amorphous Al₂O₃, as a mean over its interfaces, is 0.08 eV (2%) under the median of 2 laboratories' measurements. A 4×4 k-mesh moved r²SCAN's formation energies of seven defects by up to 0.03 eV (about 1%) in a stack on Si that is 12 Å wide, and a Si vacancy's by 0.18 eV (about 5%) in one of 11 Å. The search for forms had one round unless the method says two, and it can miss a lower one, above all in a glass. After one round, a harder search put some charge over 0.1 eV lower in r²SCAN in 18 of 70 random defects, by 0.55 eV on average (19% of those formation energies) and up to 1.3. After two, a third round did so in 8 of 50 others, by 0.47 eV on average (23% of those formation energies) and up to 1.0. A state with fewer than two unpaired electrons had our DFT code's light search for lower electronic states, and its standard one lowered none of 180 such states. In 139 defects, VASP's r²SCAN levels on the same structures differed by 0.02 eV on average (0.8% of the first layer's HSE06 gap).", "conventions": "Edges, levels and orbitals count from each functional's own valence edge of In₀.₅Ga₀.₅As, where that layer comes nearest to the defect. A formation energy has the Fermi level there, and exchanges atoms with grey As and α-Ga. A solid element has its r²SCAN structure, with rVV10 for As, a dense k-mesh, and no spin unless it's Cr, Mn, Fe, Co or Ni. A hybrid's energy for a metal is a doubtful zero, as the program often warned there of an unstable state, and its search lowered Co and Ni by 0.1 to 0.3 eV an atom. Atoms keep their numbers in the clean stack. The near atoms' places count from the defect's centre, with z across the layers. Each is at its periodic image nearest that, so a bond may cross the cell's edge. An IAO charge is an atom's charge in our DFT code's intrinsic atomic orbitals. A distortion includes any shift of whole layers against each other, which so small a cell can exaggerate.", "the_site_in_the_clean_stack_in_HSE06": {"atoms": [{"atom": "Ga54", "bonds_angstrom": ["As 2.481", "As 2.482", "As 2.486", "As 2.490"], "bond_angles_degrees": [107.2, 107.3, 107.7, 108.0, 113.1, 113.6], "iao_charge": 0.11}]}, "band_edges_eV": {"HSE06": {"In₀.₅Ga₀.₅As": {"valence": 0.0, "conduction": 0.52}, "amorphous Al₂O₃": {"valence": -1.87, "conduction": 3.56}}, "HISS": {"In₀.₅Ga₀.₅As": {"valence": 0.0, "conduction": 0.84}, "amorphous Al₂O₃": {"valence": -2.35, "conduction": 4.15}}, "TASK": {"In₀.₅Ga₀.₅As": {"valence": 0.0, "conduction": 0.83}, "amorphous Al₂O₃": {"valence": -1.39, "conduction": 4.73}}, "r²SCAN": {"In₀.₅Ga₀.₅As": {"valence": 0.0, "conduction": 0.19}, "amorphous Al₂O₃": {"valence": -1.27, "conduction": 3.11}}, "G₀W₀ from HSE06, in the bulk crystal, on HSE06's scale, with no like correction to the defect's levels": {"known_error": "G₀W₀'s edges aren't shown to be better than the hybrids'. It has no vertex terms or vibrations, its gap of Si is 1.41 eV, or 26% over the 1.12 measured at room temperature, and a start from r²SCAN made seven crystals' gaps 6 to 15% narrower.", "In₀.₅Ga₀.₅As": {"valence": -0.53, "conduction": 0.14}}}, "lowest held charges as the Fermi level rises through the gap of In₀.₅Ga₀.₅As": {"HSE06": ["+2", "+1", "0"], "HISS": ["+2", "+1", "0"], "TASK": ["+2", "+1", "0"], "r²SCAN": ["+1"]}, "charge_transition_levels": [{"charges": "+2/+1", "eV": {"HSE06": 0.14, "HISS": 0.28, "TASK": 0.07, "r²SCAN": -0.11}, "against In₀.₅Ga₀.₅As": {"in the gap": ["HSE06", "HISS", "TASK"], "under the valence edge": ["r²SCAN"]}, "in_HSE06": {"both_charges_can_be_the_lowest": true, "mass_weighted_distortion_angstrom_root_u": 2.2, "from the edges of In₀.₅Ga₀.₅As, eV": {"over_valence": 0.14, "under_conduction": 0.38}, "from the edges of amorphous Al₂O₃, eV": {"over_valence": 2.01, "under_conduction": 3.42}, "at the fixed atoms of charge +2": {"vertical_level_eV": 0.33, "relaxation_energy_eV": 0.19}, "at the fixed atoms of charge +1": {"vertical_level_eV": -0.05, "relaxation_energy_eV": 0.19}, "eV in a cell of twice the area": 0.15}}, {"charges": "+1/0", "eV": {"HSE06": 0.45, "HISS": 0.62, "TASK": 0.42, "r²SCAN": 0.22}, "against In₀.₅Ga₀.₅As": {"in the gap": ["HSE06", "HISS", "TASK"], "over the conduction edge": ["r²SCAN"]}, "in_HSE06": {"both_charges_can_be_the_lowest": true, "mass_weighted_distortion_angstrom_root_u": 2.6, "from the edges of In₀.₅Ga₀.₅As, eV": {"over_valence": 0.45, "under_conduction": 0.07}, "from the edges of amorphous Al₂O₃, eV": {"over_valence": 2.33, "under_conduction": 3.11}, "at the fixed atoms of charge +1": {"vertical_level_eV": 0.6, "relaxation_energy_eV": 0.15}, "at the fixed atoms of charge 0": {"vertical_level_eV": 0.3, "relaxation_energy_eV": 0.15}, "eV in a cell of twice the area": 0.47}}], "U = E(q+1) + E(q−1) − 2E(q), in eV, by q": {"+1": {"HSE06": 0.31, "HISS": 0.34, "TASK": 0.36, "r²SCAN": 0.33}, "0": {"r²SCAN": 0.86}}, "charge_states": [{"charge": "+2", "formation_energy_eV": {"HSE06": 1.69, "HISS": 1.6, "r²SCAN": 2.07}, "in_HSE06": {"net_spin_moment_mu_B": 0, "atoms": [{"atom": "As263", "bonds_angstrom": {"As48": 2.485, "As45": 2.485, "As63": 2.485, "As62": 2.492}, "bond_angles_degrees": [106.7, 107.8, 108.6, 108.6, 112.4, 112.8], "iao_charge": 0.33}], "new_bonds_angstrom": {"As45–As263": 2.48, "As48–As263": 2.48, "As62–As263": 2.49, "As63–As263": 2.49}, "largest_move_of_a_host_atom_angstrom": {"within 5 Å": 0.09, "beyond": 0.1}, "localised_orbitals": [{"eV": 0.28, "spin": "both", "filling": 0.0, "share_on_the_near_atoms": 0.71, "largest_shares": {"As48": 0.12, "As45": 0.12, "As62": 0.11, "As263": 0.11}}], "included_correction_for_periodic_images_eV": 0.18, "near_atoms_angstrom": {"As263": [-0.05, -0.01, 0.01], "As48": [1.31, -1.46, -1.48], "As62": [1.34, 1.44, 1.48], "As45": [-1.43, 1.44, -1.46], "As63": [-1.43, -1.47, 1.48], "In51": [2.91, -2.96, 0.05], "In33": [2.91, 0.1, -2.97], "In49": [2.93, 2.96, -0.04], "Ga38": [-0.02, 2.97, -2.94], "Ga70": [-0.1, 2.99, 2.95], "Ga72": [-0.01, -2.99, 2.97], "In65": [2.94, -0.07, 3.02], "Ga40": [-0.12, -2.97, -2.99], "In69": [-3.0, 0.1, 2.98], "In53": [-3.04, 2.95, 0.06], "In37": [-3.0, -0.1, -3.0], "In55": [-3.05, -2.96, -0.03]}}, "change of HSE06's formation energy in a cell of twice the area, eV": -0.01}, {"charge": "+1", "formation_energy_eV": {"HSE06": 1.83, "HISS": 1.88, "r²SCAN": 1.95}, "in_HSE06": {"net_spin_moment_mu_B": 1, "atoms": [{"atom": "As263", "bonds_angstrom": {"As63": 2.54, "As45": 2.557, "As62": 2.558, "As48": 2.576}, "bond_angles_degrees": [106.5, 107.5, 107.9, 107.9, 112.5, 114.6], "iao_charge": 0.25}], "new_bonds_angstrom": {"As45–As263": 2.56, "As48–As263": 2.58, "As62–As263": 2.56, "As63–As263": 2.54}, "largest_move_of_a_host_atom_angstrom": {"within 5 Å": 0.09, "beyond": 0.06}, "hirshfeld_spins": {"As48": 0.17, "As45": 0.14, "As62": 0.14, "As63": 0.11}, "hyperfine_couplings_MHz": [{"atom": "As263", "isotope": "As-75", "isotropic": 2615.0, "principal_values": [2606.9, 2614.1, 2623.8]}, {"atom": "As48", "isotope": "As-75", "isotropic": 248.7, "principal_values": [187.7, 189.9, 368.4]}, {"atom": "As45", "isotope": "As-75", "isotropic": 198.4, "principal_values": [146.6, 148.0, 300.4]}, {"atom": "As62", "isotope": "As-75", "isotropic": 143.6, "principal_values": [92.5, 95.2, 242.9]}], "localised_orbitals": [{"eV": 0.01, "spin": "up", "filling": 1.0, "share_on_the_near_atoms": 0.72, "largest_shares": {"As48": 0.14, "As45": 0.12, "As62": 0.12, "As263": 0.11}}, {"eV": 0.56, "spin": "down", "filling": 0.0, "share_on_the_near_atoms": 0.7, "largest_shares": {"As48": 0.13, "As45": 0.12, "As62": 0.11, "As263": 0.1}}], "included_correction_for_periodic_images_eV": 0.04, "near_atoms_angstrom": {"As263": [-0.04, -0.01, 0.01], "As62": [1.35, 1.49, 1.54], "As48": [1.35, -1.54, -1.53], "As45": [-1.47, 1.49, -1.48], "As63": [-1.44, -1.5, 1.52], "In33": [2.9, 0.05, -2.96], "In49": [2.91, 2.95, -0.02], "In51": [2.91, -2.97, 0.02], "Ga38": [-0.06, 2.97, -2.94], "In65": [2.94, -0.05, 3.01], "Ga70": [-0.07, 3.0, 2.96], "Ga72": [-0.03, -2.99, 2.97], "In69": [-3.0, 0.08, 2.97], "In37": [-2.99, -0.07, -2.99], "In55": [-3.03, -2.95, -0.01], "Ga40": [-0.08, -2.99, -3.01], "In53": [-3.04, 2.96, 0.04]}}, "change of HSE06's formation energy in a cell of twice the area, eV": 0.01, "higher_forms_without_the_electronic_search": {"r²SCAN": [{"eV_higher": 0.98, "net_spin_moment_mu_B": 1, "new_bonds_angstrom": {"As48–As263": 2.5, "As62–As263": 2.49, "As63–As263": 2.46}}, {"eV_higher": 1.1, "net_spin_moment_mu_B": 1, "new_bonds_angstrom": {"As45–As263": 2.51, "As48–As263": 2.46, "As63–As263": 2.49}}]}}, {"charge": "0", "formation_energy_eV": {"HSE06": 2.28, "HISS": 2.5, "r²SCAN": 2.17}, "in_HSE06": {"net_spin_moment_mu_B": 0, "atoms": [{"atom": "As263", "bonds_angstrom": {"As63": 2.573, "As45": 2.593, "As62": 2.609, "As48": 2.654}, "bond_angles_degrees": [105.1, 106.5, 107.5, 108.1, 111.2, 118.4], "iao_charge": 0.21}], "new_bonds_angstrom": {"As45–As263": 2.59, "As48–As263": 2.65, "As62–As263": 2.61, "As63–As263": 2.57}, "largest_move_of_a_host_atom_angstrom": {"within 5 Å": 0.2, "beyond": 0.1}, "localised_orbitals": [{"eV": 0.34, "spin": "both", "filling": 1.0, "share_on_the_near_atoms": 0.72, "largest_shares": {"As48": 0.16, "As62": 0.13, "As45": 0.11, "As263": 0.1}}], "included_correction_for_periodic_images_eV": 0.0, "near_atoms_angstrom": {"As263": [0.0, 0.0, 0.0], "As63": [-1.43, -1.49, 1.53], "As45": [-1.49, 1.52, -1.48], "As62": [1.34, 1.55, 1.62], "As48": [1.36, -1.63, -1.59], "In49": [2.9, 2.94, 0.02], "In33": [2.89, -0.01, -2.95], "In51": [2.91, -2.98, -0.02], "Ga38": [-0.08, 2.97, -2.94], "In69": [-2.98, 0.07, 2.95], "In65": [2.93, -0.01, 3.01], "In55": [-3.0, -2.94, 0.0], "Ga72": [-0.04, -2.99, 2.96], "In37": [-2.97, -0.05, -2.98], "In53": [-3.04, 2.96, 0.03], "Ga70": [-0.05, 3.05, 2.99], "Ga40": [-0.03, -3.03, -3.05]}}, "change of HSE06's formation energy in a cell of twice the area, eV": 0.03, "higher_forms_without_the_electronic_search": {"r²SCAN": [{"eV_higher": 0.37, "net_spin_moment_mu_B": 0, "new_bonds_angstrom": {"As45–As263": 2.5, "As48–As263": 2.46, "As63–As263": 2.49}}, {"eV_higher": 0.41, "net_spin_moment_mu_B": 0, "new_bonds_angstrom": {"As48–As263": 2.5, "As62–As263": 2.49, "As63–As263": 2.46}}]}}], "HSE06's levels beyond that range, without the electronic search, eV": {"0/−1": 1.35, "0/−2": 1.43}, "agreement_of_the_functionals": {"formation_energies_of_one_sign": "3 of 3"}, "run_times": ["r²SCAN relaxation in our DFT code, 29 runs (262 atoms): 117 to 684 s each on 16 vCPUs (AMD EPYC, AMD EPYC 9755, Intel Xeon, Intel Xeon 6975P-C).", "search of the defect's forms with the learned potential PET-MAD, 2 runs (262 atoms): 125 to 291 s each on 16 vCPUs (AMD EPYC, Intel Xeon).", "r²SCAN single point with a search for lower states in our DFT code, 6 runs (262 atoms): 111 to 248 s each on 32 vCPUs (AMD EPYC).", "r²SCAN rough single points on the proposed forms in our DFT code, 4 runs (262 atoms): 130 to 259 s each on 16 vCPUs (AMD EPYC, Intel Xeon).", "relaxations with a learned potential, and not DFT, 10 runs (262 atoms): 4 to 12 s each on one shared H100.", "HSE06 relaxation in our DFT code, 3 runs (262 atoms): 330 to 2,216 s each on 32 vCPUs (AMD EPYC, Intel Xeon).", "HSE06 single point with a search for lower states in our DFT code, 7 runs (262 atoms): 55 to 61 s each on one H200.", "HSE06 relaxation in our DFT code, 9 runs (262 to 524 atoms): 24 to 129 s each on one H200.", "HSE06 single point with a search for lower states in our DFT code (262 atoms): 58 s on one H100.", "HISS single point with a search for lower states in our DFT code, 3 runs (262 atoms): 93 to 97 s each on one H200.", "HISS single point with a search for lower states in our DFT code (262 atoms): 74 s on one H100.", "TASK single point with a search for lower states in our DFT code, 4 runs (262 atoms): 128 to 210 s each on 32 vCPUs (AMD EPYC)."]}